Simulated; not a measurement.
{"material": "amorphous Lu₀.₇Zr₀.₃O₁.₆₅ on monolayer MoSe₂", "family": "amorphous insulators on monolayer channels", "design": {"channel": "MoSe2", "host": "Lu", "guest": "Zr", "share": 0.3, "nitrogen": 0}, "what": "one cell of amorphous Lu₀.₇Zr₀.₃O₁.₆₅", "formula": "Lu26Zr11O61", "method": "Quenched from the melt with the learned potential PET-MAD, which also gave the vibrations, and relaxed with its cell in r²SCAN (our DFT code). The gap with vibrations is from one snapshot, so its difference from the gap at rest is noisy. A gap is at Γ. It passes over one filled level for every 20 anions, and up to as many empty ones that are spread over fewer than ten atoms. The optical permittivity is from r²SCAN in VASP.", "check_against_measurements": {"summary": "This method failed its check, against 20 barriers for holes by photoemission on MoS₂ and WS₂ of one or more layers. A change of insulator was 1.31 eV off (root mean square), where 0.5 was allowed and predicting no change gives 1.28. The values were 1.0 eV off, and the worst, one each of TiO₂ and ZnO, 2.5 eV. Three changes of channel on silica were 0.95 eV off, against 0.57. Six conduction edges by internal photoemission were from 0.4 eV too low to 1.4 eV too high. These figures are from before hydrogen was tethered to the anions in the melt. The channel's gap, which the barrier for electrons subtracts, is unchecked, as are the density, the permittivity and the bonds.", "properties": {}}, "caveats": ["By our own rule, a cell is partly crystallised if its cations' strongest Bragg peak is over half a perfect crystal's. Glassy ones have 0.15 to 0.4 of it, and some lie between.", "The hybrid's gaps of these glasses can miss those of real films by about 2 eV either way. Silica's is 9.9 eV against a measured 8.9 (Afanas'ev and Stesmans, 2000)."], "quench_ps": 14.7, "partly_crystallised": false, "density_g_cm3": 7.875, "optical_permittivity_zz": 3.845, "gap_ev": {"r2scan": 4.189, "hse06": 5.339, "dielectric_dependent_pbe0": 6.175, "dielectric_dependent_pbe0_with_vibrations": 6.069}, "cations": {"Lu": {"anions_around": 6.038, "median_bond_angstrom": 2.22}, "Zr": {"anions_around": 6.0, "median_bond_angstrom": 2.119}}, "largest_force_left_ev_angstrom": 0.029, "structure_from_learned_potential": {"lattice_angstrom": [[11.114, 0.0, 0.0], [0.0, 11.114, 0.0], [0.0, 0.0, 11.114]], "sites_fractional": [["O", 0.3211, 0.7779, 0.8863], ["Lu", 0.8933, 0.6492, 0.4018], ["Lu", 0.5332, 0.281, 0.1456], ["Lu", 0.9084, 0.9391, 0.2144], ["O", 0.2983, 0.3998, 0.6896], ["O", 0.9628, 0.5454, 0.2462], ["Zr", 0.9908, 0.0374, 0.6899], ["Lu", 0.0375, 0.2103, 0.1444], ["Lu", 0.3417, 0.6116, 0.2516], ["Zr", 0.5721, 0.2478, 0.5772], ["O", 0.982, 0.1267, 0.8461], ["O", 0.1504, 0.4706, 0.9192], ["Lu", 0.3055, 0.0606, 0.5963], ["Lu", 0.5031, 0.7224, 0.9327], ["O", 0.6428, 0.1269, 0.2219], ["O", 0.1647, 0.2856, 0.4697], ["O", 0.9607, 0.5998, 0.0174], ["O", 0.7126, 0.0679, 0.9298], ["Lu", 0.0616, 0.984, 0.9664], ["O", 0.9809, 0.4955, 0.4972], ["Lu", 0.1682, 0.492, 0.5843], ["Lu", 0.7574, 0.9378, 0.5049], ["O", 0.1873, 0.5477, 0.1495], ["O", 0.7949, 0.2971, 0.7909], ["O", 0.6132, 0.88, 0.3869], ["Zr", 0.0627, 0.6849, 0.1556], ["O", 0.4747, 0.9264, 0.2063], ["O", 0.9491, 0.2726, 0.3115], ["O", 0.3449, 0.664, 0.6094], ["Lu", 0.7502, 0.7048, 0.69], ["O", 0.4812, 0.3975, 0.4887], ["O", 0.6807, 0.7866, 0.8608], ["Zr", 0.9995, 0.5593, 0.8334], ["O", 0.6478, 0.1122, 0.4693], ["O", 0.6802, 0.3765, 0.2519], ["O", 0.8257, 0.519, 0.7478], ["Lu", 0.6203, 0.5034, 0.4078], ["O", 0.3632, 0.9125, 0.6917], ["O", 0.8412, 0.7683, 0.5335], ["O", 0.7244, 0.3419, 0.5024], ["Zr", 0.1972, 0.3198, 0.8214], ["Lu", 0.4836, 0.2332, 0.8595], ["O", 0.7246, 0.5661, 0.9964], ["O", 0.9139, 0.7223, 0.8159], ["O", 0.2436, 0.5085, 0.3987], ["Lu", 0.7657, 0.2178, 0.3462], ["O", 0.8269, 0.9702, 0.6888], ["O", 0.9414, 0.1782, 0.5843], ["Lu", 0.6459, 0.9658, 0.7787], ["O", 0.4917, 0.6626, 0.366], ["O", 0.3587, 0.3603, 0.9295], ["Zr", 0.2482, 0.3956, 0.0715], ["O", 0.7311, 0.854, 0.1369], ["O", 0.1265, 0.933, 0.794], ["O", 0.4218, 0.1741, 0.4964], ["O", 0.4068, 0.1711, 0.2649], ["O", 0.4906, 0.6859, 0.121], ["O", 0.9776, 0.7767, 0.2924], ["Lu", 0.8237, 0.7417, 0.98], ["O", 0.9211, 0.0745, 0.0715], ["O", 0.6368, 0.3207, 0.9755], ["O", 0.8912, 0.3209, 0.0586], ["O", 0.4002, 0.4215, 0.1951], ["O", 0.301, 0.1429, 0.7888], ["Lu", 0.4598, 0.5141, 0.6582], ["Lu", 0.0759, 0.4222, 0.338], ["Lu", 0.047, 0.1346, 0.4236], ["Zr", 0.5061, 0.0491, 0.357], ["O", 0.991, 0.8337, 0.059], ["Lu", 0.2292, 0.771, 0.7242], ["Zr", 0.6815, 0.4513, 0.8537], ["O", 0.2237, 0.7682, 0.2175], ["Lu", 0.8126, 0.4761, 0.1408], ["O", 0.6205, 0.8528, 0.6265], ["Lu", 0.5973, 0.0072, 0.0734], ["O", 0.0979, 0.0444, 0.2504], ["Lu", 0.3332, 0.3175, 0.3754], ["O", 0.619, 0.6033, 0.5732], ["O", 0.5472, 0.5746, 0.8201], ["Lu", 0.2723, 0.9494, 0.2207], ["O", 0.37, 0.9445, 0.4325], ["O", 0.8677, 0.0384, 0.3738], ["O", 0.184, 0.3101, 0.2237], ["O", 0.1522, 0.2476, 0.9945], ["O", 0.4688, 0.1392, 0.0205], ["O", 0.5481, 0.1212, 0.7108], ["Zr", 0.3371, 0.9708, 0.8792], ["O", 0.2389, 0.9829, 0.0315], ["O", 0.5654, 0.3607, 0.7267], ["O", 0.122, 0.0162, 0.5583], ["Lu", 0.4746, 0.788, 0.5237], ["Zr", 0.6019, 0.7621, 0.244], ["Lu", 0.8844, 0.3597, 0.626], ["O", 0.052, 0.3899, 0.7245], ["O", 0.1088, 0.6265, 0.7077], ["O", 0.505, 0.924, 0.9178], ["O", 0.73, 0.6296, 0.2932], ["Zr", 0.8322, 0.1988, 0.9351]]}, "structure_after_r2scan": {"lattice_angstrom": [[11.05, 0.259, -0.068], [0.259, 11.084, 0.181], [-0.068, 0.181, 11.25]], "sites_fractional": [["O", 0.3205, 0.7791, 0.8648], ["Lu", 0.8931, 0.6459, 0.4021], ["Lu", 0.543, 0.287, 0.1477], ["Lu", 0.8913, 0.9358, 0.2109], ["O", 0.2978, 0.4074, 0.6828], ["O", 0.9738, 0.5361, 0.252], ["Zr", 0.9865, 0.0378, 0.6969], ["Lu", 0.0463, 0.2115, 0.1436], ["Lu", 0.3416, 0.6075, 0.2511], ["Zr", 0.5777, 0.2485, 0.5786], ["O", 0.9717, 0.1189, 0.8531], ["O", 0.1504, 0.4786, 0.9153], ["Lu", 0.2968, 0.0787, 0.5833], ["Lu", 0.4976, 0.7226, 0.9314], ["O", 0.6551, 0.1201, 0.2221], ["O", 0.1855, 0.2324, 0.4592], ["O", 0.9561, 0.5965, 0.0237], ["O", 0.7108, 0.0627, 0.931], ["Lu", 0.0591, 0.9778, 0.9742], ["O", 0.9831, 0.4907, 0.5037], ["Lu", 0.1715, 0.5195, 0.5863], ["Lu", 0.7593, 0.9316, 0.5075], ["O", 0.2025, 0.566, 0.1237], ["O", 0.8006, 0.2986, 0.7967], ["O", 0.6155, 0.8767, 0.3889], ["Zr", 0.06, 0.6794, 0.1585], ["O", 0.477, 0.929, 0.2082], ["O", 0.9541, 0.2566, 0.3148], ["O", 0.3314, 0.6674, 0.5956], ["Lu", 0.7427, 0.7019, 0.6917], ["O", 0.4826, 0.4001, 0.4889], ["O", 0.6706, 0.7834, 0.8603], ["Zr", 0.0006, 0.5658, 0.8333], ["O", 0.6552, 0.1122, 0.4713], ["O", 0.6854, 0.3766, 0.2551], ["O", 0.8248, 0.5212, 0.7514], ["Lu", 0.6223, 0.5035, 0.4122], ["O", 0.3608, 0.922, 0.6792], ["O", 0.8405, 0.7562, 0.5385], ["O", 0.7298, 0.3422, 0.5058], ["Zr", 0.2023, 0.3247, 0.8201], ["Lu", 0.4911, 0.2351, 0.8617], ["O", 0.7207, 0.5629, 0.9974], ["O", 0.9049, 0.727, 0.82], ["O", 0.2353, 0.4977, 0.3979], ["Lu", 0.7698, 0.2144, 0.3492], ["O", 0.8228, 0.9746, 0.6861], ["O", 0.9542, 0.1811, 0.5858], ["Lu", 0.6437, 0.9658, 0.7794], ["O", 0.4877, 0.6664, 0.3641], ["O", 0.3596, 0.3642, 0.9219], ["Zr", 0.2505, 0.4015, 0.0662], ["O", 0.7261, 0.8501, 0.1364], ["O", 0.1273, 0.9373, 0.804], ["O", 0.4336, 0.1742, 0.495], ["O", 0.4223, 0.1825, 0.2639], ["O", 0.4864, 0.692, 0.1215], ["O", 0.9705, 0.7734, 0.2927], ["Lu", 0.8157, 0.7391, 0.9826], ["O", 0.9228, 0.0773, 0.0787], ["O", 0.6443, 0.3158, 0.9741], ["O", 0.8899, 0.3199, 0.0623], ["O", 0.4024, 0.4238, 0.1917], ["O", 0.294, 0.1482, 0.781], ["Lu", 0.458, 0.5173, 0.6583], ["Lu", 0.0708, 0.3991, 0.3572], ["Lu", 0.0487, 0.1021, 0.4217], ["Zr", 0.5117, 0.0519, 0.3585], ["O", 0.9824, 0.8299, 0.0617], ["Lu", 0.2188, 0.7913, 0.7015], ["Zr", 0.6842, 0.4521, 0.8557], ["O", 0.2171, 0.7655, 0.2285], ["Lu", 0.8191, 0.4765, 0.1439], ["O", 0.6175, 0.8573, 0.6268], ["Lu", 0.5906, 0.0091, 0.0726], ["O", 0.1059, 0.0407, 0.248], ["Lu", 0.3385, 0.3156, 0.3739], ["O", 0.6108, 0.6084, 0.5719], ["O", 0.5436, 0.5766, 0.8176], ["Lu", 0.2753, 0.94, 0.2204], ["O", 0.3681, 0.9546, 0.4242], ["O", 0.8713, 0.0254, 0.3767], ["O", 0.1815, 0.3236, 0.2189], ["O", 0.1565, 0.2555, 0.9921], ["O", 0.4745, 0.1559, 0.0289], ["O", 0.549, 0.1267, 0.7128], ["Zr", 0.3246, 0.969, 0.8664], ["O", 0.2417, 0.9765, 0.0283], ["O", 0.571, 0.3627, 0.7269], ["O", 0.1188, 0.9872, 0.5703], ["Lu", 0.4732, 0.7922, 0.5224], ["Zr", 0.595, 0.7637, 0.2444], ["Lu", 0.888, 0.3603, 0.6343], ["O", 0.0551, 0.4019, 0.7252], ["O", 0.1025, 0.6447, 0.708], ["O", 0.4955, 0.9312, 0.9187], ["O", 0.7303, 0.6255, 0.2967], ["Zr", 0.8249, 0.1969, 0.9455]]}, "run_times": ["r²SCAN and HSE06 on the channel in our DFT code, 2 runs (3 to 12 atoms): 10 to 58 s each on 16 vCPUs (AMD EPYC).", "melt, quench and vibrations of the glass with PET-MAD, 6 runs (98 atoms): 1,719 to 1,880 s each on 4 vCPUs (AMD EPYC).", "r²SCAN relaxation of the glass in our DFT code, 6 runs (98 atoms): 248 to 1,108 s each on 16 vCPUs (AMD EPYC, Intel Xeon).", "levels of the glass in our DFT code, once with HSE06 and twice with dielectric-dependent PBE0, 6 runs (98 atoms): 368 to 1,515 s each on 16 vCPUs (AMD EPYC, Intel Xeon).", "melt and quench of the film with PET-MAD, 16 runs (126 atoms): 690 to 2,438 s each on 4 vCPUs (AMD EPYC, Intel Xeon).", "relaxation of the sheet on the film with PET-MAD and D3, 16 runs (162 atoms): 338 to 727 s each on 4 vCPUs (AMD EPYC).", "r²SCAN+rVV10 relaxation of the stack in our DFT code, 16 runs (162 atoms): 112 to 568 s each on 16 vCPUs (AMD EPYC, Intel Xeon)."]}